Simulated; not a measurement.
{"material": "amorphous HfAl₂O₅", "defect": "Cd in place of Al", "method": "These results are calculated by density functional theory, in the hybrid HSE06 unless a key names another functional. The film is modelled by 6 periodic cells, with no surface, which were chosen from 8 for a low energy and a wide gap. First the learned potential PET-MAD-S 1.6 quenched them from the melt at about 70 K/ps, with springs to keep hot anions from pairing. r²SCAN then aged each by keeping whichever of over 100 local disturbances lowered it, and r²SCAN+rVV10 relaxed it to zero stress. Plain r²SCAN then relaxed its atoms once more. Each site is a random Al atom of a cell. The film only relaxes about the defect, and isn't melted or annealed with it, so an impurity that was there during growth may be bonded otherwise. Our plane-wave PAW DFT code relaxed each charge at fixed volume and spin, first in r²SCAN (500 eV) from distorted starts and from the neighbouring charges' structures, and then in HSE06 (450 eV) from the best of those, at the k-point (¼, ¼, ¼), with Γ too for the band edges. Spin–orbit coupling and zero-point motion are left out. Charged cells have Kumagai and Oba's correction, and vertical levels that of Gake et al., both in our own code, with the film's dielectric constants from perturbation theory in r²SCAN, at Γ in one to three of its cells.", "known_error": "In our tests, mostly on vacancies, H and main-group guests in oxides and nitrides, a site's thermodynamic level in HSE06 moved by 0.05 eV in VASP at the same structures (root mean square), by 0.2 in a cell four times as large, and by 0.2 with 60% more starts, which moved a mean of six sites by 0.1. Most hardly moved, and a few by 1 eV or more. Those starts moved HSE06's vertical levels by 0.4 eV, and formation energies in both HSE06 and r²SCAN by 0.2, apart from two sites in Si₃N₄. Where we compared them, HSE06's gaps of such cells lay from about 1.5 eV under measured ones (SiO₂ and AlN) to about 1 over (Nb₂O₅), so whether a level near an edge is in a real film's gap isn't settled.", "check_against_measurements": "In HSE06, eleven vertical levels in amorphous oxides were 0.9 eV from measured absorption, photoemission and detrapping energies (root mean square), which misses our bar of 0.6, though an absorption also has the attraction that these leave out. The error in a change was 1.2 eV, against 2.1 for predicting none. HSE06's thermodynamic levels in two silicate glasses failed against redox potentials in melts: under 80% of pairs were in order, and changes were worse than predicting none. A melt compensates each charge and these cells don't, and the errors follow the defect's charge, by about 1 eV for each unit.", "definitions": "A level is the Fermi level at which two relaxed charges are equal in energy, whatever barrier lies between them. A vertical level keeps the atoms of its first charge, and has no attraction between electron and hole. Each method's edges are its own highest filled and lowest empty levels of the same cell with nothing added. They can be tail states, and they and the film's own traps can lie on the miscoordinated atoms that a fast quench leaves. U is the level at which a charge gains an electron less that at which it loses one. It is given only at sites where every carrier is on or beside the defect, and the spin on the Cd changes in both steps with no bond between anions made or broken, so its mean needn't be the difference of the mean levels. A carrier counts as spread if under about half of it lies in a sphere of 15 atoms' volume. So small a cell can't hold a shallow, hydrogen-like state. A state with no unpaired electron is spin-restricted. Each method has its own state of each charge, which is the lowest that it found, except that one with a spread carrier has to be 0.7 eV lower to count, and one with a carrier trapped elsewhere 0.5 eV. Charges that weren't tried can be lower, as the film itself can trap further carriers. A bond is any contact within 0.45 Å of the covalent radii's sum that no third atom bridges at over 80°. Formation energies have the Fermi level at the method's own valence edge, and exchange atoms with hcp Cd and fcc Al. They leave out what the glass itself gained, where undoing the defect shows a gain. If the Cd held all the change, its formal valence would be the charge plus 3. An atom's spin or share is that in its Voronoi cell.", "charges_tried": ["0", "−1"], "site": "1 of 6", "place_angstrom": [9.41, 4.62, 0.32], "bonds_of_the_Al_that_was_there_in_r2scan": "O at 1.73, O at 1.76, O at 1.77, O at 1.93, O at 2.06 Å", "the_host_cells_atoms_by_number_of_bonds_in_r2scan": {"Al": {"4": 7, "5": 19, "6": 2}, "Hf": {"5": 1, "6": 4, "7": 8, "8": 1}, "O": {"2": 2, "3": 48, "4": 20}}, "structure_before_relaxing_made_from_the_r2scan_host": {"lattice_angstrom": [[10.701, 0.429, -0.087], [0.432, 10.55, 0.058], [-0.091, 0.06, 11.03]], "positions_angstrom": {"Al1": [8.18, 1.33, 3.96], "Al2": [1.84, 8.14, 5.42], "Al3": [6.03, 7.65, 1.26], "Al4": [7.5, 6.1, 3.25], "Al5": [4.05, 1.26, 1.24], "Al6": [1.04, 1.0, 4.58], "Al7": [5.02, 3.07, 10.17], "Al8": [5.67, 1.06, 7.17], "Al9": [3.54, 5.79, 11.49], "Al10": [4.93, 4.91, 3.36], "Al11": [7.87, 7.43, 9.69], "Al12": [9.04, 1.75, 6.68], "Al13": [6.92, 3.25, 7.72], "Al14": [5.75, 8.58, 8.24], "Al15": [3.57, 0.97, 8.9], "Al16": [7.53, 7.32, 6.59], "Al17": [1.52, 2.68, 6.97], "Al18": [4.56, 9.72, 5.93], "Al19": [3.55, 9.8, 3.42], "Al20": [8.38, 9.15, 2.15], "Al21": [6.75, 5.09, 10.49], "Al22": [5.56, 7.41, 4.66], "Al23": [1.27, 4.99, 5.55], "Al24": [7.17, 3.0, 2.05], "Al25": [10.53, 2.21, 2.16], "Al26": [9.54, 9.46, 4.95], "Al27": [5.02, 1.67, 4.08], "Hf28": [1.59, 10.29, 7.63], "Hf29": [3.28, 8.94, -0.15], "Hf30": [6.68, 10.73, 10.71], "Hf31": [8.6, 4.65, 5.59], "Hf32": [10.26, 10.85, 10.45], "Hf33": [10.01, 4.77, 8.39], "Hf34": [0.98, 8.99, 2.26], "Hf35": [10.34, 6.63, 2.71], "Hf36": [1.98, 3.88, 2.41], "Hf37": [4.54, 4.37, 6.23], "Hf38": [2.85, 7.07, 8.22], "Hf39": [10.35, 7.93, 7.48], "Hf40": [1.39, 2.87, 10.62], "Hf41": [0.49, 6.99, 10.68], "O42": [7.77, 4.12, 0.75], "O43": [2.21, -0.12, 9.38], "O44": [5.91, 6.91, 2.87], "O45": [2.28, 8.47, 3.8], "O46": [3.92, 5.57, 7.66], "O47": [8.78, 2.19, 2.43], "O48": [4.36, 7.45, 0.81], "O49": [1.09, 3.23, 8.57], "O50": [11.25, 6.41, 8.71], "O51": [6.91, 9.18, 9.52], "O52": [6.84, 9.27, 1.28], "O53": [7.34, 1.5, 7.35], "O54": [7.25, 6.62, 4.98], "O55": [9.96, 6.26, 0.68], "O56": [0.4, 1.39, 6.24], "O57": [4.9, 4.82, 10.82], "O58": [1.22, 8.4, 8.51], "O59": [2.63, 2.28, 1.32], "O60": [0.47, 9.01, 6.15], "O61": [5.11, 2.75, 7.21], "O62": [5.61, 2.14, 0.77], "O63": [2.95, 10.68, 4.95], "O64": [8.56, 2.8, 5.08], "O65": [6.7, 4.52, 6.45], "O66": [4.15, 0.7, 2.89], "O67": [4.6, 5.9, 4.83], "O68": [1.1, 2.42, 3.57], "O69": [1.18, 7.02, 1.69], "O70": [2.02, 4.62, 0.33], "O71": [8.42, 10.05, 3.61], "O72": [3.07, 8.68, 6.64], "O73": [6.48, 3.74, 9.33], "O74": [4.26, 8.16, 9.1], "O75": [5.04, 10.22, 7.71], "O76": [9.79, 9.53, 1.17], "O77": [8.03, 0.95, 10.65], "O78": [5.19, 0.65, 5.5], "O79": [3.66, 5.06, 2.17], "O80": [6.91, 6.78, 0.01], "O81": [4.58, 10.53, 11.15], "O82": [8.78, 3.42, 7.53], "O83": [1.17, 5.21, 3.82], "O84": [10.11, 3.74, 10.13], "O85": [3.32, 2.5, 9.88], "O86": [9.06, 6.25, 7.04], "O87": [5.36, 1.34, 9.22], "O88": [10.69, 4.52, 6.23], "O89": [0.11, 0.19, 3.27], "O90": [10.96, 1.52, 0.46], "O91": [6.58, 1.87, 3.36], "O92": [1.4, 6.61, 6.29], "O93": [8.47, 5.59, 9.7], "O94": [8.94, 0.54, 5.42], "O95": [8.76, 8.59, 6.32], "O96": [2.52, 6.86, 10.29], "O97": [2.85, 9.69, 1.76], "O98": [2.57, 1.3, 7.43], "O99": [10.47, 8.35, 3.78], "O100": [6.9, 7.16, 8.23], "O101": [4.43, 3.36, 4.22], "O102": [6.62, 4.52, 2.99], "O103": [9.51, 8.24, 9.44], "O104": [2.5, 3.84, 6.05], "O105": [8.4, 7.4, 2.43], "O106": [5.84, 8.25, 6.37], "O107": [10.1, 0.73, 8.36], "O108": [1.08, 8.97, 11.05], "O109": [10.76, 3.94, 1.51], "O110": [9.09, 5.32, 3.73], "O111": [4.79, 8.92, 4.29], "Cd112": [9.41, 4.62, 0.32]}}, "gap_in_hse06_ev": 5.98, "gap_in_r2scan_ev": 4.72, "levels": [{"charges": "0/−1", "above_valence_edge_in_hse06_ev": 1.28, "below_conduction_edge_in_hse06_ev": 4.7, "above_valence_edge_in_r2scan_ev": 0.5, "notes_on_hse06": ["Here the spin changes on the atoms beside the Cd, and hardly on the Cd itself."]}], "vertical_levels": [{"from_charge": "0", "to_charge": "−1", "above_valence_edge_in_hse06_ev": 3.06, "below_conduction_edge_in_hse06_ev": 2.92}], "states_in_hse06": [{"charge": "0", "unpaired_electrons": 1, "carriers": "on or beside the defect", "lowest_of_the_charges_tried_at_fermi_levels": "below 1.28 eV", "formation_energy_in_r2scan_ev": 7.8, "bonds_of_the_added_Cd": "O at 2.05, O at 2.11, O at 2.14, O at 2.23, O at 2.37 Å", "atoms_with_most_spin": [{"atom": "O84", "spin": 0.55, "from_the_added_atom_angstrom": 2.2, "bonds": "Hf at 2.11, Hf at 2.13, Cd at 2.23 Å"}, {"atom": "O49", "spin": 0.38, "from_the_added_atom_angstrom": 4.0, "bonds": "Al at 1.81, Hf at 2.15, Hf at 2.18 Å"}], "other_minima": [{"uncorrected_energy_over_this_in_hse06_ev": 0.14, "unpaired_electrons": 1, "carriers": "some trapped elsewhere in the film"}, {"uncorrected_energy_over_this_in_hse06_ev": 0.6, "unpaired_electrons": 1}], "unpaired_electrons_tried_in_either_method": [1], "starts": {"HSE06": 3, "r²SCAN": 9}, "largest_force_ev_per_angstrom": 0.019, "relaxed_positions_of_atoms_that_moved_over_0.15_angstrom": {"Al5": [4.04, 1.09, 1.25], "Al24": [7.26, 3.1, 2.27], "Al25": [10.67, 2.21, 2.29], "Hf36": [2.23, 3.82, 2.55], "Hf40": [1.48, 2.88, 10.78], "O42": [7.31, 4.06, 0.82], "O47": [8.89, 2.32, 2.51], "O49": [1.04, 3.31, 8.69], "O55": [10.06, 6.38, 0.69], "O62": [5.5, 1.97, 0.67], "O68": [1.22, 2.41, 3.71], "O70": [2.14, 4.6, 0.43], "O79": [3.82, 5.07, 2.17], "O84": [10.19, 3.36, 9.9], "O90": [11.0, 1.46, 0.62], "O102": [6.79, 4.54, 3.3], "O109": [11.1, 3.82, 1.54], "O110": [9.2, 5.42, 3.78], "Cd112": [9.31, 4.41, 0.53]}}, {"charge": "−1", "unpaired_electrons": 0, "lowest_of_the_charges_tried_at_fermi_levels": "above 1.28 eV", "formation_energy_in_r2scan_ev": 8.3, "correction_included_in_hse06_ev": -0.09, "bonds_of_the_added_Cd": "O at 2.09, O at 2.15, O at 2.15, O at 2.25, O at 2.32 Å", "unpaired_electrons_tried_in_either_method": [0], "starts": {"HSE06": 1, "r²SCAN": 8}, "largest_force_ev_per_angstrom": 0.018, "relaxed_positions_of_atoms_that_moved_over_0.15_angstrom": {"Al2": [1.62, 8.14, 5.28], "Al4": [7.66, 6.21, 3.33], "Al5": [4.02, 1.01, 1.2], "Al6": [1.17, 1.03, 4.73], "Al10": [5.1, 4.99, 3.37], "Al24": [7.33, 3.14, 2.34], "Al25": [10.71, 2.26, 2.4], "Hf32": [10.33, 11.38, 10.42], "Hf34": [0.97, 9.35, 2.14], "Hf35": [10.53, 6.76, 2.69], "Hf36": [2.3, 3.8, 2.52], "Hf40": [1.53, 2.95, 10.72], "Hf41": [0.4, 7.22, 10.68], "O42": [7.34, 4.03, 0.86], "O45": [2.23, 8.67, 3.75], "O47": [8.94, 2.37, 2.56], "O49": [1.14, 3.42, 8.67], "O55": [10.15, 6.35, 0.72], "O59": [2.77, 2.22, 1.33], "O62": [5.5, 1.89, 0.63], "O63": [3.1, 10.73, 4.99], "O68": [1.3, 2.43, 3.72], "O69": [1.22, 7.35, 1.68], "O70": [2.2, 4.62, 0.43], "O79": [3.87, 5.1, 2.16], "O81": [4.59, 10.4, 10.97], "O83": [1.32, 5.23, 3.78], "O84": [10.2, 2.93, 10.12], "O89": [0.08, 0.27, 3.56], "O90": [11.07, 1.23, 0.98], "O94": [8.84, 0.51, 5.54], "O97": [2.98, 9.81, 1.7], "O99": [10.59, 8.32, 4.02], "O102": [6.84, 4.56, 3.34], "O105": [8.54, 7.47, 2.49], "O108": [1.04, 9.19, 10.95], "O109": [11.18, 3.79, 1.53], "O110": [9.26, 5.44, 3.8], "Cd112": [9.37, 4.35, 0.51]}}]}